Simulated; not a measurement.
{"formula": "PrCd3P3", "space_group": "P6_3/mmc", "property": "lattice thermal conductivity", "of": {"temperature_K": 600}, "method": {"name": "the phonons' Boltzmann equation with three-phonon, four-phonon and isotope scattering, and wave-like tunnelling between branches, on forces from r²SCAN", "program": "Our DFT code, phono3py 4.13 and FourPhonon 1.3, with our own scripts for the force constants", "known_error": "In our tests near 300 K, some in PBEsol, crystals that were too anharmonic for this method or had imaginary modes came out at 0.3 to 4 times the measured value."}, "notes": ["An element's sites are numbered in the order in which the structure lists them.", "Wavevectors q are in the reciprocal axes of the conventional cell.", "Our tests of these vibrations against measurement had no crystal with a partly filled 4f shell in the core.", "The remaining notes are on the crystal's structure and ground state.", "Pr is calculated as trivalent, with its 4f electrons held in the core, so their moment and levels are left out. Its PAW file is pslibrary's, regenerated with an added f projector that was set by agreement with VASP."], "caution": "Some of these results are doubtful; see the notes after them.", "structure": {"cell": {"a": 4.294, "c": 21.169}, "sites": [["Pr", "2a", 0, 0, 0], ["Cd", "2c", "1/3", "2/3", 0.25], ["Cd", "4f", "1/3", "2/3", 0.6274], ["P", "2d", "1/3", "2/3", 0.75], ["P", "4f", "1/3", "2/3", 0.0792]], "relaxed_in": "r²SCAN", "starting_structure": "a measured one from the Crystallography Open Database"}, "values": {"conductivity_W_per_m_K": null}, "ground_state": {"method": "r²SCAN", "program": "our DFT code", "energy_above_hull_meV_per_atom": 0, "magnetic_order_without_4f_moments": "none"}, "notes_on_the_results": {"notes": ["The conductivity isn't settled, since in displacements as large as thermal motion's at 600 K the cubic forces are 31.0% of the harmonic ones, and we trust force constants of the lattice at rest only up to 30%. The fitted force constants give no imaginary phonon.", "Its phonons' widths are on average 9.4% of their frequencies, where we trust this perturbation theory only up to 8%. The solution itself came to 1.10 W/(m K), as a mean over directions. That and the figures below may be far off, and count as no values. In our tests, crystals that were too anharmonic mostly came out at 0.4 to 0.9 times their measured conductivities, but CuI at 4 times. The force constants were fitted to the forces in 56 randomly displaced supercells, with Born charges found by perturbation theory in our DFT code with r²SCAN.", "By direction, the solution came to 1.37 W/(m K) in the plane of a and b, and 0.54 along c.", "The heat capacity is 1.69 MJ/(m³ K). In displacements as large as classical thermal motion's, the cubic forces are 31% of the harmonic ones. The strongest bonds set that figure, which says little of a loosely held atom. Over all the modes, most of which carry little heat, the phonons' widths are on average 9.4% of their frequencies. Four-phonon collisions make 26% of the scattering of those that carry the heat.", "Half of the heat is carried by phonons below 51 cm⁻¹, and nine tenths below 123, in a spectrum that reaches 357 and whose widest gap runs from 156 to 185. Half is carried by free paths of over 5.7 nm, in modes that hold 3.1% of the heat capacity. Half is carried by phonons that are faster than 2.0 km/s, and half by those that live longer than 2.5 ps. These medians follow whichever modes still carry the heat, so more scattering can raise them. Those figures are of the mean over directions. In the worst one, half of the heat is carried by modes that hold 0.48% of the heat capacity, and the carriers' velocities have a median component that way of 1.5 km/s, and their lifetimes a median of 2.3 ps. In the best, those are 1.7%, 1.7 km/s and 2.5 ps.", "By frequency, in steps of 20 cm⁻¹ from zero, the shares of the heat are 9, 32, 21, 11, 9, 7, 4 and 2%, with 4% above 160. By branch, counted from the lowest at each wavevector, the first 6 carry 9, 6, 8, 8, 6 and 8%, and the other 36 together 56%.", "These are the 8 modes with the largest shares of the heat on this mesh of 507 wavevectors, each with its number of equivalent wavevectors, its frequency, speed and lifetime, and their joint share: branch 1 at q = (1/13, 0, 0), ×6, 15 cm⁻¹, 2.2 km/s, 24 ps, 3.6%; branch 6 at q = (1/13, 0, 0), ×6, 32 cm⁻¹, 4.3 km/s, 5.6 ps, 3.3%; branch 2 at q = (1/13, 0, 0), ×6, 18 cm⁻¹, 2.2 km/s, 18 ps, 2.8%; branch 7 at q = (1/13, 0, 1/3), ×12, 37 cm⁻¹, 3.8 km/s, 3.2 ps, 2.7%; branch 9 at q = (0, 0, 1/3), ×2, 23 cm⁻¹, 4.0 km/s, 17 ps, 2.5%; branch 9 at q = (1/13, 0, 1/3), ×12, 39 cm⁻¹, 4.8 km/s, 2.5 ps, 2.2%; branch 3 at q = (1/13, 0, 1/3), ×12, 21 cm⁻¹, 2.1 km/s, 9.4 ps, 2.1%; branch 9 at q = (1/13, 1/13, 1/3), ×12, 55 cm⁻¹, 3.5 km/s, 3.4 ps, 1.8%. The modes nearest Γ also stand for the longer waves that the mesh misses, so their shares, and those of the lowest frequencies, depend on the mesh. The four-phonon rates are sampled at random, so the lifetime and share of a mode that is scattered mostly that way can be far off.", "It would be 45% higher without four-phonon scattering, the same with one isotope of each element, and 4% lower by relaxation times, which treat every collision as resisting the flow. Tunnelling between modes gives 16% of it, or 0.17 W/(m K), which is left out of the shares of the heat above. Our own correction for the longest sound waves, which phono3py's mesh samples poorly, gives 7% of the conductivity. In grains of 100 nm, whose walls scatter every phonon, it is 1.00 W/(m K), or 91% as much. That includes 0.17 W/(m K) of tunnelling, which was calculated again with the walls' scattering added to the modes' widths. Of the heat in those grains, tunnelling aside, half is carried below 51 cm⁻¹ and nine tenths below 125, and the lowest three branches carry 21%. With tunnelling, the conductivity within such a grain is 1.26 W/(m K) along a, 1.26 along b and 0.49 along c. Tunnelling isn't calculated again for the mean values without four-phonon scattering and with one isotope of each element, but is held at 0.17 W/(m K).", "By the fitted force constants, the lowest optical mode at Γ is 12 cm⁻¹, moving the atoms mostly perpendicular to c, with 77% of its kinetic energy on Cd (77% on Cd1) and 23% on P (23% on P1); and the lowest mode of the waves that double the cell, at A, is 11 cm⁻¹, moving the atoms mostly perpendicular to c, with 75% of its kinetic energy on Cd (73% on Cd1) and 23% on P (22% on P1). Under 40 cm⁻¹ the fit can be off by tens of cm⁻¹, and can hide a weak instability. A mode can be low because its atoms are heavy, so these shares needn't show which atom is held most loosely.", "At 600 K its phonons are strongly damped. Heat then also shifts their frequencies, which is left out, and can change the value by a third or more. The 4f levels of Pr, which scatter phonons and hold heat in a real crystal, are left out.", "In its harmonic spectrum, by frozen waves, a mode at Γ or on the zone's boundary is too soft, beside the calculation's noise, to be sure of its frequency or that it's real.", "The remaining notes are on the crystal's structure and ground state.", "At its size, the gap in r²SCAN is typically 20 to 40% too narrow, by our tests, and can be under half the real one."]}, "run_times": {"this_property": ["Drawing of randomly displaced supercells: 1 s on 4 vCPUs (AMD EPYC).", "Our DFT code, r²SCAN single point, 60 runs: from 8 s (56 atoms, 4 k-points) to 82 s (70 atoms, 24 k-points) on 16 vCPUs (AMD EPYC), summing to 19 min.", "Our DFT code, r²SCAN DFPT permittivity and Born charges with their ground state (14 atoms, 98 k-points, 784-point k-mesh for the field's response in a reduced basis): 3.5 min on 16 vCPUs (AMD EPYC).", "phono3py and FourPhonon, phonon Boltzmann transport with three-phonon scattering and randomly sampled four-phonon processes, after a fit of force constants to given forces (14 atoms, 507 three-phonon q-points): 2.2 min on 16 vCPUs (AMD EPYC).", "Together these used 6.7 vCPU-hours."]}}